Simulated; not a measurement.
{"material": "amorphous Ta₅₁Mg₂₉Si₁₂Hf₈ oxide", "family": "amorphous high-κ oxides", "design": {"base": "Ta", "second": "Si", "second_percent": 12, "third": "Mg", "third_percent": 29, "fourth": "Hf", "fourth_percent": 8, "nitrogen": 0}, "nominal_atomic_percent": {"Hf": 2.7, "Mg": 9.78, "O": 66.27, "Si": 4.05, "Ta": 17.2}, "method": "One cell of this glass, which learned potentials quenched from the melt and DFT then relaxed. One cell's values scatter about the glass's. Springs kept the hot anions from pairing. So fast a quench leaves more disorder than a real glass has, and the composition may really crystallise or unmix. VASP then calculated the cells in r²SCAN+rVV10 at one k-point, without spin. A cell counts as relaxed if no force is over 0.15 eV/Å. A learned potential proposes how the ions follow a strain or a field, and directions in which it slides are pinned. That can leave one cell's modulus a fifth too high. The moduli are Voigt's averages, an upper bound. Neighbours are counted within 1.32 times the cation's usual distance to its three nearest anions, and their means are over the cations. The mean bond length averages each kind of bond's median. The formation energy is from the elements' crystals and molecules, whose runs had their own cutoff and k-meshes, with no correction. The electrons' responses are plain r²SCAN's. The spectrum is of independent electrons on a finer mesh, with the empty bands raised by HSE06's shift. Tauc's line is fitted where α is 30,000 to 200,000 per cm, and no gap is given where it ends well below the cells' lowest transitions. The index is at 633 nm, from ε∞ in a finite field, with that spectrum's dispersion.", "check_against_measurements": {"summary": "Against measurements on dense films and bulk glasses of oxides and oxynitrides, this method's mean error, and its root-mean-square error in a change, were: density 1% low and 5% (45 cases); Young's modulus 18% low and 21% (29 cases); index 1% high and 3% (34 cases); dielectric constant κ 3% low and 37% (76 cases); Tauc gap 13% low and 23% (31 cases, and 1 with no value). Over amorphous materials of all sorts, they were 1% high and 2% for 50 bond lengths, and 1% high and 13% for 53 coordination numbers. No formation energy or thermal conductivity was compared.", "properties": {"density": {"bar": "met", "least_change_taken_as_resolved": "12%"}, "Young's modulus": {"bar": "missed, with an error in a change of 21% (23% among films), against a bar of 11% and 64% for predicting no change", "least_change_taken_as_resolved": "26%"}, "refractive index": {"bar": "missed, with an error in a change of 4.1% among films, against a bar of 3.5% and 19% for predicting no change", "least_change_taken_as_resolved": "7%"}, "dielectric constant κ": {"bar": "missed, with an error in a change of 37% (45% among films), against a bar of 15% and 90% for predicting no change", "least_change_taken_as_resolved": "57%"}, "Tauc gap": {"bar": "missed, with an error in a change of 23%, against a bar of 9% and 39% for predicting no change", "least_change_taken_as_resolved": "26%"}, "mean bond length": {"bar": "missed, with an error in a change of 2.7% among films, against a bar of 2% and 22% for predicting no change", "least_change_taken_as_resolved": "4%"}, "mean coordination number": {"bar": "missed, with an error in a change of 13% (15% among films), against a bar of 10% and 69% for predicting no change", "least_change_taken_as_resolved": "17%"}}}, "atoms_in_the_cell": {"Hf": 3, "Mg": 10, "O": 64, "Si": 4, "Ta": 16}, "density_g_per_cm3": 6.263, "youngs_modulus_gpa": 101.81, "mean_coordination": 5.364, "mean_bond_length_angstrom": 1.975, "formation_energy_ev_per_atom": -3.074, "static_dielectric_constant": 11.762, "refractive_index": 1.907, "tauc_gap_ev": 4.694, "bulk_modulus_gpa": 85.703, "shear_modulus_gpa": 39.097, "electronic_dielectric_constant": 3.521, "hse06_gap_between_levels_at_gamma_ev": 4.736, "failures": [], "structure_from_the_learned_potential": {"cubic_cell_side_angstrom": 10.871, "positions_angstrom": {"Hf": [[0.495, 4.637, 9.381], [3.361, 6.259, 10.226], [0.397, 5.708, 4.189]], "Mg": [[3.995, 5.352, 3.187], [3.029, 8.251, 2.066], [2.626, 4.599, 6.971], [8.371, 0.602, 2.613], [8.958, 9.079, 0.11], [2.595, 1.946, 7.923], [1.833, 7.304, 7.078], [8.525, 9.409, 8.093], [4.612, 8.067, 5.315], [10.707, 1.513, 3.793]], "O": [[7.63, 7.548, 3.311], [9.967, 10.416, 3.329], [7.024, 5.922, 0.144], [7.974, 4.279, 3.163], [7.249, 2.876, 8.636], [10.266, 8.334, 1.431], [9.215, 5.597, 5.295], [1.568, 5.86, 5.757], [9.604, 1.853, 1.821], [4.712, 9.507, 2.065], [4.206, 0.728, 0.564], [10.109, 7.554, 4.168], [2.113, 7.499, 0.485], [10.637, 6.509, 10.153], [5.549, 1.24, 5.12], [2.114, 4.682, 3.076], [7.818, 8.196, 9.507], [8.551, 8.499, 6.362], [1.781, 5.045, 0.265], [1.105, 9.079, 7.412], [4.673, 7.237, 0.801], [4.154, 2.266, 8.989], [1.527, 0.254, 10.695], [3.571, 0.869, 3.066], [10.737, 5.193, 1.998], [2.617, 8.995, 9.484], [9.51, 4.474, 8.806], [1.127, 0.636, 7.858], [4.092, 7.306, 3.55], [7.576, 0.16, 8.348], [9.034, 1.625, 10.025], [10.103, 9.68, 9.43], [4.328, 4.552, 10.427], [3.628, 10.004, 5.07], [3.232, 2.736, 6.233], [0.074, 3.227, 0.053], [1.21, 1.917, 2.39], [6.407, 6.703, 5.649], [5.437, 9.548, 9.923], [5.828, 3.226, 1.3], [1.305, 7.211, 2.881], [8.434, 3.786, 0.501], [4.672, 4.848, 6.571], [7.939, 10.629, 0.755], [3.722, 8.087, 7.003], [4.886, 7.179, 9.064], [5.907, 9.081, 4.22], [1.51, 3.533, 8.187], [7.252, 5.247, 7.673], [2.828, 2.725, 0.821], [6.356, 0.502, 2.552], [6.683, 3.979, 5.491], [1.125, 0.799, 5.171], [10.612, 3.679, 4.241], [1.769, 9.883, 2.243], [1.25, 9.026, 4.9], [8.697, 1.751, 4.303], [8.877, 3.273, 6.649], [2.149, 6.035, 8.587], [6.807, 8.557, 1.064], [3.548, 10.73, 7.57], [4.439, 3.604, 3.814], [6.314, 1.34, 10.419], [5.848, 5.806, 2.552]], "Si": [[8.26, 3.965, 7.977], [6.233, 5.287, 6.423], [9.47, 2.548, 0.41], [7.575, 1.413, 9.296]], "Ta": [[6.061, 10.567, 0.755], [7.055, 4.542, 1.554], [4.976, 10.784, 3.872], [0.268, 9.004, 3.27], [1.293, 3.747, 1.683], [4.867, 2.999, 5.414], [2.46, 0.718, 1.503], [8.345, 7.266, 5.049], [8.753, 3.514, 4.77], [0.428, 6.78, 0.962], [4.121, 9.213, 8.494], [6.308, 7.485, 10.329], [4.559, 2.656, 10.685], [0.972, 10.16, 9.116], [5.832, 7.763, 2.625], [1.962, 10.368, 6.068]]}}, "structure_relaxed_by_dft": {"cubic_cell_side_angstrom": 10.844, "positions_angstrom": {"Hf": [[0.505, 4.648, 9.362], [3.36, 6.264, 10.204], [0.381, 5.682, 4.174]], "Mg": [[3.958, 5.325, 3.206], [3.017, 8.234, 2.065], [2.603, 4.576, 6.952], [8.351, 0.602, 2.607], [8.95, 9.084, 0.107], [2.589, 1.935, 7.904], [1.83, 7.283, 7.052], [8.541, 9.406, 8.045], [4.588, 8.034, 5.286], [10.669, 1.515, 3.782]], "O": [[7.609, 7.472, 3.263], [9.944, 10.4, 3.324], [7.044, 5.941, 0.18], [7.956, 4.274, 3.162], [7.215, 2.885, 8.636], [10.242, 8.331, 1.431], [9.18, 5.575, 5.299], [1.552, 5.838, 5.743], [9.584, 1.857, 1.817], [4.698, 9.481, 2.064], [4.211, 0.73, 0.576], [10.069, 7.515, 4.13], [2.11, 7.498, 0.478], [10.61, 6.516, 10.121], [5.544, 1.219, 5.147], [2.091, 4.667, 3.092], [7.825, 8.198, 9.461], [8.53, 8.489, 6.321], [1.787, 5.051, 0.276], [1.1, 9.049, 7.407], [4.674, 7.231, 0.788], [4.153, 2.26, 8.955], [1.554, 0.255, 10.666], [3.576, 0.867, 3.074], [10.697, 5.178, 1.998], [2.63, 8.98, 9.463], [9.489, 4.483, 8.796], [1.111, 0.642, 7.8], [4.064, 7.283, 3.532], [7.553, 0.165, 8.297], [9.023, 1.618, 9.979], [10.083, 9.671, 9.409], [4.334, 4.556, 10.408], [3.616, 9.963, 5.057], [3.2, 2.728, 6.21], [0.08, 3.229, 0.051], [1.206, 1.911, 2.39], [6.373, 6.687, 5.626], [5.44, 9.513, 9.913], [5.821, 3.191, 1.307], [1.305, 7.194, 2.869], [8.397, 3.768, 0.477], [4.642, 4.833, 6.557], [7.934, 10.622, 0.755], [3.707, 8.07, 6.977], [4.882, 7.169, 9.028], [5.904, 9.034, 4.201], [1.506, 3.514, 8.186], [7.217, 5.251, 7.671], [2.825, 2.719, 0.817], [6.344, 0.507, 2.558], [6.665, 3.966, 5.486], [1.128, 0.783, 5.117], [10.579, 3.658, 4.235], [1.77, 9.857, 2.253], [1.231, 8.965, 4.918], [8.659, 1.729, 4.305], [8.852, 3.262, 6.658], [2.139, 6.024, 8.569], [6.8, 8.554, 1.06], [3.531, 10.718, 7.556], [4.433, 3.571, 3.795], [6.302, 1.325, 10.389], [5.79, 5.757, 2.549]], "Si": [[8.23, 3.971, 7.979], [6.203, 5.274, 6.412], [9.446, 2.542, 0.394], [7.555, 1.408, 9.262]], "Ta": [[6.048, 10.545, 0.762], [7.035, 4.53, 1.554], [4.981, 10.753, 3.878], [0.267, 8.982, 3.271], [1.283, 3.735, 1.677], [4.848, 2.983, 5.409], [2.463, 0.721, 1.514], [8.317, 7.239, 5.022], [8.718, 3.493, 4.778], [0.428, 6.771, 0.965], [4.132, 9.193, 8.466], [6.321, 7.486, 10.284], [4.559, 2.657, 10.656], [0.979, 10.146, 9.084], [5.813, 7.716, 2.599], [1.95, 10.342, 6.055]]}}, "run_times": ["melt and quench on the learned potential PET-MAD-S 1.6 (with VASP's single points, to correct its pressure), 6 runs (97 to 104 atoms): 5,384 to 6,916 s each on 4 vCPUs (AMD EPYC).", "r²SCAN+rVV10 relaxation in VASP, 6 runs (97 to 104 atoms): 283 to 1,021 s each on 16 vCPUs (AMD EPYC, Intel Xeon).", "r²SCAN response to a field in VASP, 4 runs (97 to 104 atoms): 1,060 to 1,998 s each on 16 vCPUs (AMD EPYC, Intel Xeon).", "r²SCAN+rVV10 force constants in VASP, 4 runs (97 to 104 atoms): 538 to 1,090 s each on 16 vCPUs (AMD EPYC, Intel Xeon).", "r²SCAN+rVV10 elastic constants in VASP, 6 runs (97 to 104 atoms): 828 to 1,269 s each on 16 vCPUs (AMD EPYC, Intel Xeon).", "HSE06 levels in VASP, 4 runs (97 to 104 atoms): 219 to 363 s each on 16 vCPUs (AMD EPYC).", "r²SCAN optical spectrum in VASP, 4 runs (97 to 104 atoms): 629 to 1,020 s each on 16 vCPUs (AMD EPYC)."]}